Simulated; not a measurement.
{"series": "Rh(cyclo[CH2CHCHCHCHCH])*, on the clean faces of conductors", "what_changes": "the face", "about": "These values are gathered from the members' own records, and the series may have further members that aren't given here. A pair of members is compared in the methods that have both. The methods disagree on it if two put it in opposite orders, each by more than any stated margin, and it's otherwise too close to tell if one is within that margin. Signs are counted likewise. A percentage is null where the mean size is within the margin. Agreement between methods doesn't show that they're right.", "quantities": [{"quantity": "the energy of Rh(solid) + 6 CH4(g) → Rh(cyclo[CH2CHCHCHCHCH])* + 8.5 H2(g), in eV", "methods_and_checks": ["Plane-wave PAW DFT. rev-vdW-DF2 made the structures and vibrations, from starts that learned potentials proposed, and r²SCAN+rVV10, optB88-vdW and RPBE are single points on those structures. optB88-vdW is close kin to rev-vdW-DF2, so their agreement shows little, and RPBE has no dispersion, so it binds large fragments too weakly. A star marks what is adsorbed. Each fragment is alone in its cell on a clean face, where a film that grows is crowded and rough. Energies are electronic, with no zero-point energy unless they say so. Against 9 binding energies of H, O and small molecules on Ru, Rh and Ir, derived from measurements, the mean absolute error was 0.33 eV (29% of the mean size) in rev-vdW-DF2, 0.49 (43%) in r²SCAN+rVV10, 0.33 (29%) in optB88-vdW and 0.29 (25%) in RPBE. In rev-vdW-DF2, all of them were too strong. RPBE's error is mostly that of NH₃ and two alkanes, which it binds too weakly or not at all. In rev-vdW-DF2, 7 differences between them of over 0.2 eV (0.61 on average) were 25% off, and 100% had the right sign. So rev-vdW-DF2 missed our pass mark (0.2 eV and 25%, with differences under 50% off and 85% right in sign). Trends between faces are barely tested. No measured case had a halogen, a precursor or a large ligand, or was on Mo or a compound. In all 26 whole reactions that were checked against tabulated enthalpies (of metal halides, carbonyls and RuO₄), all four methods put the way from the gaseous precursor to the film too far uphill, by a mean 1.6 to 1.9 eV a molecule (47% to 57% of the mean size). Their spread doesn't show this error, and how it's shared among the steps is unknown."], "members": [{"member": "Rh(100)", "note": "It is 0.23 eV higher in rev-vdW-DF2 in the lowest pose found with no bond past the usual limit.", "rev-vdW-DF2": 4.75, "r²SCAN+rVV10": 5.18, "optB88-vdW": 4.78, "RPBE": 7.09}, {"member": "Rh(111)", "rev-vdW-DF2": 5.64, "r²SCAN+rVV10": 6.16, "optB88-vdW": 5.62, "RPBE": 7.75}, {"member": "Rh(211)", "note": "It has a ring that lies on the slab, and holds its Rh by only one carbon, so it's well on the way to splitting.", "rev-vdW-DF2": 4.18, "r²SCAN+rVV10": 4.64, "optB88-vdW": 4.22, "RPBE": 6.34}], "agreement": {"margin": 0.05, "all methods but RPBE": {"on_each_member's_sign": {"agree": 3, "disagree": 0}, "on_each_pair's_order": {"agree": 3, "disagree": 0}}, "all methods": {"on_each_member's_sign": {"agree": 3, "disagree": 0}, "on_each_pair's_order": {"agree": 3, "disagree": 0}}, "r²SCAN+rVV10 against rev-vdW-DF2": {"on_each_member's_sign": {"agree": 3, "disagree": 0}, "on_each_pair's_order": {"agree": 3, "disagree": 0}, "mean_difference": 0.47, "mean_absolute_difference_as_percent_of_the_mean_size": 9.7, "mean_absolute_difference_in_changes_between_members_as_percent_of_their_mean_size": 6.2}, "optB88-vdW against rev-vdW-DF2": {"on_each_member's_sign": {"agree": 3, "disagree": 0}, "on_each_pair's_order": {"agree": 3, "disagree": 0}, "mean_difference": 0.0167, "mean_absolute_difference_as_percent_of_the_mean_size": 0.6, "mean_absolute_difference_in_changes_between_members_as_percent_of_their_mean_size": 4.1}, "RPBE against rev-vdW-DF2": {"on_each_member's_sign": {"agree": 3, "disagree": 0}, "on_each_pair's_order": {"agree": 3, "disagree": 0}, "mean_difference": 2.2, "mean_absolute_difference_as_percent_of_the_mean_size": 45.4, "mean_absolute_difference_in_changes_between_members_as_percent_of_their_mean_size": 15.8}}}]}